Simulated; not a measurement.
{"formula": "AgSCl", "space_group": "Cm", "property": "electric field gradients and quadrupole couplings", "method": {"name": "r²SCAN+rVV10", "program": "dft", "known_error": "In our tests on 74 crystals, 83 quadrupole couplings of various elements lay typically 10% from the measured ones, and within 25% four times in five, though small ones can be far off."}, "notes": ["The gradients are for atoms at rest. Vzz is the tensor's principal value of largest size. A coupling is the size of eQVzz/h, for the isotope's tabulated quadrupole moment Q (Stone, IAEA, INDC(NDS)-0833, 2021).", "The remaining notes are on the crystal's structure and ground state.", "r²SCAN+rVV10 puts Cu's and Ag's filled d levels too high, so such a compound's gap is typically 1 to 2 eV too narrow, and can close."], "structure": {"cell": {"a": 6.437, "b": 12.346, "c": 3.578, "beta": 106.98}, "sites": [["Ag", "4b", 0, 0.1351, 0], ["S", "4b", 0.262, 0.0795, 0.6391], ["Cl", "4b", 0.2193, 0.3383, 0.3537]], "relaxed_in": "r²SCAN+rVV10", "starting_structure": "a calculated one from the Alexandria database"}, "values": {"sites": {"Ag": {"Vzz_1e21_V_per_m2": 6.78, "asymmetry": 0.4}, "S": {"Vzz_1e21_V_per_m2": 12.6, "asymmetry": 0.21, "isotope": "33S", "quadrupole_coupling_size_MHz": 21.2, "highest_NQR_line_MHz": 10.7}, "Cl": {"Vzz_1e21_V_per_m2": -8.31, "asymmetry": 0.45, "Vzz_axis": "at 85° to its shortest bond (to Ag)", "isotope": "35Cl", "quadrupole_coupling_size_MHz": 16.4, "highest_NQR_line_MHz": 8.48}}}, "ground_state": {"method": "r²SCAN+rVV10", "program": "dft", "energy_above_hull_meV_per_atom": 63, "magnetic_order": "none"}, "notes_on_the_results": {"notes": ["By Löwdin's projections, Cl's p orbital along the axis of Vzz holds 1.94 electrons, and the two across it 1.81 each on average. These counts move charge from anions to cations, so they compare only between sites with like neighbours, and to about 0.03 electron. In our tests an imbalance of under 0.2 electron followed the gradient poorly."]}, "run_times": {"this_property": ["r²SCAN+rVV10 single point with electric field gradients (6 atoms, 325 k-points): 32 s on 4 vCPUs (Intel Xeon).", "r²SCAN+rVV10 single point (6 atoms, 325 k-points): 45 s on 4 vCPUs (Intel Xeon).", "Together these used 5.1 vCPU-minutes."]}}